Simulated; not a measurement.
{"formula": "Ca2CoIr3", "space_group": "R-3m", "property": "magnetic ground state among collinear orders", "method": {"name": "r²SCAN", "program": "dft", "known_error": "On metals of V to Ni other than oxides and halides in our tests, it told rightly whether a magnet has a net moment or is an antiferromagnet in 82 of 96, made strong magnets' net moments 14% too large on average, and gave moments to 13 of 22 that have no magnetic order. Its competing phases and elements may have used any of our builds. Put on one zero, their energies agreed within 0.13 meV per atom in nine of ten, but about one magnetic run in fifty ended in another state."}, "notes": ["The moments are spins alone, and a site's is that within a sphere whose radius is about 0.4 of its atom's shortest bond.", "The values with spin–orbit coupling rest on a further run, with no atom moved and the spins started along c. All the others leave it out.", "Moments that are too large can reverse the polarisation's sign, as they do in iron.", "r²SCAN puts the magnetic metals Cr, Fe and Co too low in energy beside many of their compounds, so one that has been made can seem unstable, most of all where that element is among its competing phases.", "In our tests r²SCAN made most magnetic metals' net moments too large, a few by over half. A weak moment can be several times too large, and even a large one may not be real."], "caution": "Some of these results are doubtful; see the notes after them.", "values": {"magnetic_order": "ferromagnetic", "kind_of_order_is_decided_in_this_method": true, "net_moment_μB_per_formula_unit": 1.75, "magnetisation_T": 0.2, "site_moments_μB": {"Ca": -0.04, "Co": 1.59, "Ir": 0.14}, "spin_polarisation_at_fermi_level_percent": -7, "with_spin_orbit": {"sizes_of_spin_moments_μB": {"Co": 1.61, "Ir": 0.08}, "net_spin_moment_μB_per_formula_unit": 1.56}, "without_it_on_the_same_k_points": {"sizes_of_spin_moments_μB": {"Co": 1.58, "Ir": 0.16}, "net_spin_moment_μB_per_formula_unit": 1.78}, "list_of_orders": [{"order": "parallel spins", "energy_meV_per_magnetic_atom": 0}, {"order": "spins opposed in 1/6 of the Co–Co pairs at 5.19 Å", "energy_meV_per_magnetic_atom": 12.2}, {"order": "spins opposed in 1/3 of the Co–Co pairs at 5.19 Å", "energy_meV_per_magnetic_atom": 22}, {"order": "spins opposed in 2/3 of the Co–Co pairs at 5.19 Å", "energy_meV_per_magnetic_atom": 26}, {"order": "spins opposed in all of the Co–Co pairs at 5.19 Å", "energy_meV_per_magnetic_atom": 97}]}, "structure": {"cell": {"a": 5.343, "c": 12.512}, "sites": [["Ca", "6c", 0, 0, 0.3757], ["Co", "3a", 0, 0, 0], ["Ir", "9d", 0.5, 0, 0.5]], "relaxed_in": "r²SCAN", "starting_structure": "a calculated one from the Alexandria database"}, "ground_state": {"method": "r²SCAN", "program": "dft", "energy_above_hull_meV_per_atom": 23}, "notes_on_the_results": {"notes": ["By their coarse meshes of k-points, the list's energies can be several meV off.", "The polarisation is averaged over about 0.1 eV, and is negative since it favours the minority spin.", "This is the lowest state found from six collinear starts. The list's distances and energies, per Co, are from rougher runs with fewer k-points, on the structure relaxed from parallel spins. With the two compared states relaxed and with the full k-points, the best other state of short period (spins opposed in 1/3 of the pairs at 5.19 Å) lies 18.9 meV per Co higher. An order that turns over less often, as with two layers up and two down, or unevenly, as with one spin in four, lies closer to parallel spins, at +9.6 meV per Co with the full k-points, but isn't counted as the best other state. The list leaves out the state without moments, which lies at +410."]}}